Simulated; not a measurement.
{"formula": "Ta2NbRu3", "space_group": "Pmma", "property": "Bader charges", "method": {"name": "r²SCAN, with Bader's analysis of the density", "program": "our DFT code", "known_error": "In our tests on over 100 crystals, our DFT code's and VASP's mean charges of an element differed by 0.01 e in the median, and by about 0.3 e at most, in perchlorates, where our DFT code's match a calculation with all the electrons."}, "notes": ["Sites are numbered by element in the order of the structure's list, and are given only where an element's atoms differ by 0.05 e or more.", "A Bader charge is not an oxidation state: in a salt it's usually smaller, and in an alloy it also counts how the atoms share the space.", "Our own script averages the atoms' charges, and gives any maximum of the density on a bond between two like atoms of a non-metal or metalloid to those atoms.", "Electrons between the atoms, as in an electride, count as an atom's unless the density has a maximum there.", "The values leave out spin–orbit coupling."], "values": {"mean_charges_e": {"Ta": 1.13, "Nb": 1.24, "Ru": -1.17}, "charges_of_unlike_sites_e": {"Ru1": -1.11, "Ru2": -1.2}, "mean_basin_volumes_Å3": {"Ta": 13.8, "Nb": 12.5, "Ru": 18.1}}, "structure": {"cell": {"a": 13.634, "b": 3.048, "c": 4.545}, "sites": [["Ta", "4i", 0.0774, 0, 0.1991], ["Nb", "2e", 0.25, 0, 0.6869], ["Ru", "2f", 0.25, 0.5, 0.1819], ["Ru", "4j", 0.0928, 0.5, 0.6874]], "relaxed_in": "r²SCAN", "starting_structure": "a calculated one, made by putting other elements into a structure from the Materials Project or the Crystallography Open Database and relaxing it with the learned potential PET-OMat"}, "ground_state": {"method": "r²SCAN", "program": "our DFT code", "energy_above_hull_meV_per_atom": 47, "magnetic_order": "none"}, "run_times": {"this_property": ["Our DFT code, r²SCAN single point with Bader charges (12 atoms, 468 k-points): 40 s on 4 vCPUs (AMD EPYC)."]}}